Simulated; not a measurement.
{"formula": "Sc7Te", "space_group": "Cmcm", "property": "magnetic moments under pressure", "method": {"name": "r²SCAN, from cells of slightly less and more volume with the shape and atoms relaxed, at 0 K", "program": "dft", "known_error": "In our tests of r²SCAN on three strongly magnetic metals, the net moment's fall with pressure was within 12% of the measured one in two of them, but three times too small in YFe₂, and in 29 crystals whose d ln m/d ln V was 1 or more, another meta-GGA found no magnetic order in half, and typically differed by a factor of two in the rest."}, "notes": ["The values leave out spin–orbit coupling."], "caution": "The crystal's structure or ground state is in some doubt; see the notes after the results.", "values": {"log_moment_slope_with_log_volume": 1.48, "hydrostatic_bulk_modulus_GPa": 61.2}, "structure": {"cell": {"a": 3.613, "b": 11.558, "c": 18.695}, "sites": [["Sc", "4c", 0, 0.0636, 0.25], ["Sc", "8f", 0, 0.1436, 0.0137], ["Sc", "8f", 0, 0.2539, 0.6447], ["Sc", "8f", 0, 0.4812, 0.1076], ["Te", "4c", 0, 0.3526, 0.25]], "relaxed_in": "r²SCAN", "starting_structure": "a guess, made by putting other elements into another crystal's structure, and relaxing or resizing it with learned potentials"}, "ground_state": {"method": "r²SCAN", "program": "dft", "energy_above_hull_meV_per_atom": 22, "magnetic_order": "antiferromagnetic", "kind_of_order_is_decided_in_this_method": false}, "notes_on_the_results": {"notes": ["With 2% less and more volume (steps of 0.02 in ln V), and the shape and atoms relaxed, in the same magnetic order, the pressure changes by +1.27 and −1.18 GPa, which is a bulk modulus of 61.2 GPa. Each 1% of volume changes a by 0.34%, b by 0.40% and c by 0.27%.", "The integral of the spin density's size, which is 0.24 μB per atom, changes by −3.22% when squeezed and by +2.71% when stretched, so d ln m/d ln V is 1.48.", "The remaining notes are on the crystal's structure and ground state.", "The magnetic order is undecided, since the lowest states are too close to rank with confidence. DFT often gives a metal weak moments that the real one lacks, so this one's may not be real."]}, "run_times": {"this_property": ["r²SCAN relaxation in a fixed cell, 8 runs (32 atoms, 120 k-points, spin-polarised): from 2.7 min (3 steps) to 4.8 min (4 steps) on 16 vCPUs (AMD EPYC), summing to 33 min."]}}